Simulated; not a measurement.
{"formula": "La3SbS6", "space_group": "Cmc2_1", "property": "Raman spectrum", "method": {"name": "harmonic modes at Γ, from force constants by displacements in r²SCAN+rVV10, and Born charges and Raman tensors by perturbation theory in r²SCAN, with Placzek's formula for a powder's areas at 532 nm and 300 K, off resonance", "program": "The DFT code, with our own scripts for the modes, their symmetries and their areas", "known_error": "In our tests on 40 insulators, half of 110 measured Raman lines were met within 1.4%, and nine in ten within 7%; none of those crystals had an imaginary mode at Γ."}, "notes": ["Strongest means of largest area. Widths aren't calculated, and a narrow line may stand taller.", "A mode whose frequency is imaginary or zero has no Raman strength.", "Only a few kinds of bond are examined in naming a mode's motion, so it may also stretch others.", "A negative frequency is an imaginary one.", "Stability away from Γ wasn't calculated.", "The values leave out spin–orbit coupling.", "The remaining notes are on the crystal's structure and ground state.", "The gap in r²SCAN+rVV10 is typically 20 to 30% too narrow, by our tests."], "caution": "Some of these results are doubtful; see the notes after them.", "structure": {"cell": {"a": 11.065, "b": 13.846, "c": 7.078}, "sites": [["La", "4a", 0, 0.0998, 0], ["La", "8b", 0.186, 0.3979, 0.0814], ["Sb", "4a", 0, 0.326, 0.6091], ["S", "4a", 0, 0.2699, 0.2306], ["S", "4a", 0, 0.4849, 0.8358], ["S", "8b", 0.162, 0.2412, 0.7846], ["S", "8b", 0.1638, 0.024, 0.2892]], "relaxed_in": "r²SCAN+rVV10", "starting_structure": "a calculated one from the Alexandria database"}, "values": {"lines_allowed_by_symmetry": 57, "strongest_line_cm-1": null, "strongest_line_percent_of_area": null, "strongest_line_efficiency_1e-9_per_cm_per_sr": null, "total_efficiency_1e-9_per_cm_per_sr": null, "lines": [{"frequency_cm-1": -41, "symmetry": "A2", "area_percent_of_strongest": null, "kinetic_energy_and_motion": "Sb 61%, S 34%"}, {"frequency_cm-1": 46, "symmetry": "B1", "area_percent_of_strongest": null, "kinetic_energy_and_motion": "Sb 55%, S 26%, La 19%"}, {"frequency_cm-1": 65, "symmetry": "B1", "area_percent_of_strongest": null, "kinetic_energy_and_motion": "La 86%"}, {"frequency_cm-1": 66, "symmetry": "A1", "area_percent_of_strongest": null, "kinetic_energy_and_motion": "La 49%, Sb 35%, S 16%"}, {"frequency_cm-1": 67, "symmetry": "A2", "area_percent_of_strongest": null, "kinetic_energy_and_motion": "La 78%, S 20%"}, {"frequency_cm-1": 69, "symmetry": "B2", "area_percent_of_strongest": null, "kinetic_energy_and_motion": "Sb 56%, La 35%"}, {"frequency_cm-1": 76, "symmetry": "A1", "area_percent_of_strongest": null, "kinetic_energy_and_motion": "Sb 47%, La 33%, S 20%"}, {"frequency_cm-1": 80, "symmetry": "B2", "area_percent_of_strongest": null, "kinetic_energy_and_motion": "La 82%, S 18%"}, {"frequency_cm-1": 81, "symmetry": "A2", "area_percent_of_strongest": null, "kinetic_energy_and_motion": "La 88%"}, {"frequency_cm-1": 82, "symmetry": "A1", "area_percent_of_strongest": null, "kinetic_energy_and_motion": "La 89%"}, {"frequency_cm-1": 87, "symmetry": "A1", "area_percent_of_strongest": null, "kinetic_energy_and_motion": "Sb 42%, La 39%, S 19%"}, {"frequency_cm-1": 89, "symmetry": "B2", "area_percent_of_strongest": null, "kinetic_energy_and_motion": "Sb 47%, La 38%"}, {"frequency_cm-1": 89, "symmetry": "B1", "area_percent_of_strongest": null, "kinetic_energy_and_motion": "La 81%, S 16%"}, {"frequency_cm-1": 99, "symmetry": "B2", "area_percent_of_strongest": null, "kinetic_energy_and_motion": "La 59%, Sb 30%"}, {"frequency_cm-1": 99, "symmetry": "A2", "area_percent_of_strongest": null, "kinetic_energy_and_motion": "La 91%"}, {"frequency_cm-1": 101, "symmetry": "A2", "area_percent_of_strongest": null, "kinetic_energy_and_motion": "La 84%"}, {"frequency_cm-1": 121, "symmetry": "B2", "area_percent_of_strongest": null, "kinetic_energy_and_motion": "S 74%, La 24%"}, {"frequency_cm-1": 121, "symmetry": "A1", "area_percent_of_strongest": null, "kinetic_energy_and_motion": "S 64%, La 32%"}, {"frequency_cm-1": 123, "symmetry": "B2", "area_percent_of_strongest": null, "kinetic_energy_and_motion": "La 74%, S 19%"}, {"frequency_cm-1": 131, "symmetry": "A1", "area_percent_of_strongest": null, "kinetic_energy_and_motion": "La 57%, S 29%"}, {"frequency_cm-1": 134, "symmetry": "B1", "area_percent_of_strongest": null, "kinetic_energy_and_motion": "La 75%, S 25%"}, {"frequency_cm-1": 147, "symmetry": "A1", "area_percent_of_strongest": null, "kinetic_energy_and_motion": "La 53%, S 36%"}, {"frequency_cm-1": 147, "symmetry": "B1", "area_percent_of_strongest": null, "kinetic_energy_and_motion": "S 86%; turns SbS₄ groups"}, {"frequency_cm-1": 152, "symmetry": "A2", "area_percent_of_strongest": null, "kinetic_energy_and_motion": "S 90%; turns SbS₄ groups"}, {"frequency_cm-1": 161, "symmetry": "B2", "area_percent_of_strongest": null, "kinetic_energy_and_motion": "La 73%, S 19%"}, {"frequency_cm-1": 171, "symmetry": "A2", "area_percent_of_strongest": null, "kinetic_energy_and_motion": "S 90%; stretches La–S"}, {"frequency_cm-1": 174, "symmetry": "A2", "area_percent_of_strongest": null, "kinetic_energy_and_motion": "S 80%; stretches La–S"}, {"frequency_cm-1": 175, "symmetry": "A1", "area_percent_of_strongest": null, "kinetic_energy_and_motion": "S 71%, La 27%; stretches La–S"}, {"frequency_cm-1": 175, "symmetry": "B1", "area_percent_of_strongest": null, "kinetic_energy_and_motion": "S 86%; stretches La–S"}, {"frequency_cm-1": 180, "symmetry": "B2", "area_percent_of_strongest": null, "kinetic_energy_and_motion": "S 83%; stretches La–S"}, {"frequency_cm-1": 181, "symmetry": "A1", "area_percent_of_strongest": null, "kinetic_energy_and_motion": "S 85%; turns SbS₄ groups"}, {"frequency_cm-1": 184, "symmetry": "B1", "area_percent_of_strongest": null, "kinetic_energy_and_motion": "S 95%; stretches La–S"}, {"frequency_cm-1": 185, "symmetry": "B1", "area_percent_of_strongest": null, "kinetic_energy_and_motion": "S 85%; stretches La–S"}, {"frequency_cm-1": 194, "symmetry": "A1", "area_percent_of_strongest": null, "kinetic_energy_and_motion": "S 86%; stretches La–S"}, {"frequency_cm-1": 196, "symmetry": "B2", "area_percent_of_strongest": null, "kinetic_energy_and_motion": "S 81%"}, {"frequency_cm-1": 199, "symmetry": "A2", "area_percent_of_strongest": null, "kinetic_energy_and_motion": "S 89%; stretches La–S"}, {"frequency_cm-1": 206, "symmetry": "A2", "area_percent_of_strongest": null, "kinetic_energy_and_motion": "S 94%; stretches La–S"}, {"frequency_cm-1": 208, "symmetry": "B1", "area_percent_of_strongest": null, "kinetic_energy_and_motion": "S 81%, La 19%; stretches La–S"}, {"frequency_cm-1": 212, "symmetry": "A1", "area_percent_of_strongest": null, "kinetic_energy_and_motion": "S 85%"}, {"frequency_cm-1": 214, "symmetry": "B1", "area_percent_of_strongest": null, "kinetic_energy_and_motion": "S 86%; stretches La–S"}, {"frequency_cm-1": 215, "symmetry": "B2", "area_percent_of_strongest": null, "kinetic_energy_and_motion": "S 80%; stretches La–S"}, {"frequency_cm-1": 217, "symmetry": "A2", "area_percent_of_strongest": null, "kinetic_energy_and_motion": "S 93%; stretches La–S"}, {"frequency_cm-1": 221, "symmetry": "A1", "area_percent_of_strongest": null, "kinetic_energy_and_motion": "S 89%; stretches La–S"}, {"frequency_cm-1": 223, "symmetry": "A1", "area_percent_of_strongest": null, "kinetic_energy_and_motion": "S 84%; stretches La–S"}, {"frequency_cm-1": 225, "symmetry": "B2", "area_percent_of_strongest": null, "kinetic_energy_and_motion": "S 91%; stretches La–S"}, {"frequency_cm-1": 233, "symmetry": "B2", "area_percent_of_strongest": null, "kinetic_energy_and_motion": "S 91%; stretches La–S"}, {"frequency_cm-1": 245, "symmetry": "A1", "area_percent_of_strongest": null, "kinetic_energy_and_motion": "S 93%; stretches La–S"}, {"frequency_cm-1": 256, "symmetry": "B1", "area_percent_of_strongest": null, "kinetic_energy_and_motion": "S 88%; stretches La–S"}, {"frequency_cm-1": 257, "symmetry": "B2", "area_percent_of_strongest": null, "kinetic_energy_and_motion": "S 97%; stretches La–S"}, {"frequency_cm-1": 264, "symmetry": "B2", "area_percent_of_strongest": null, "kinetic_energy_and_motion": "S 96%; stretches La–S"}, {"frequency_cm-1": 268, "symmetry": "A2", "area_percent_of_strongest": null, "kinetic_energy_and_motion": "S 95%; stretches La–S"}, {"frequency_cm-1": 286, "symmetry": "A1", "area_percent_of_strongest": null, "kinetic_energy_and_motion": "S 96%; stretches La–S"}, {"frequency_cm-1": 290, "symmetry": "B2", "area_percent_of_strongest": null, "kinetic_energy_and_motion": "S 97%; stretches La–S"}, {"frequency_cm-1": 291, "symmetry": "B1", "area_percent_of_strongest": null, "kinetic_energy_and_motion": "S 87%; stretches Sb–S antisymmetrically"}, {"frequency_cm-1": 303, "symmetry": "A2", "area_percent_of_strongest": null, "kinetic_energy_and_motion": "S 85%; stretches Sb–S antisymmetrically"}, {"frequency_cm-1": 318, "symmetry": "B2", "area_percent_of_strongest": null, "kinetic_energy_and_motion": "S 92%; stretches Sb–S"}, {"frequency_cm-1": 321, "symmetry": "A1", "area_percent_of_strongest": null, "kinetic_energy_and_motion": "S 89%; stretches Sb–S"}], "optical_modes_by_where_symmetry_allows_them": {"Raman": "13A2", "Raman and infrared": "16A1 + 12B1 + 16B2"}, "mean_electronic_permittivity": 6.99}, "ground_state": {"method": "r²SCAN+rVV10", "program": "dft", "energy_above_hull_meV_per_atom": 49, "magnetic_order": "none"}, "notes_on_the_results": {"notes": ["Its lines under 50 cm⁻¹ aren't counted among the strongest, in the shares or in the efficiencies. They lie close to the laser's own line, and their areas go nearly as the inverse square of an unsure frequency. As calculated, and in percent of the strongest line above 50 cm⁻¹, the area is 5 at 46 cm⁻¹.", "By the unsettled areas, the line of largest area above 50 cm⁻¹, at 76 cm⁻¹ and of symmetry A1, has an efficiency of 3059 × 10⁻⁹ per cm and steradian, and 19% of the area of all the transverse lines above 50 cm⁻¹. Together, they have 15703 × 10⁻⁹ per cm and steradian.", "No strongest line or area counts as a value, since the structure is unstable as calculated.", "In the vibration at 76 cm⁻¹, with the largest move of an atom taken as 0.1 Å, the first-order changes of length include −0.02 to +0.06 Å for Sb–S (2.48 to 2.79 Å long, and changing most at 2.79) and −0.03 to +0.02 Å for La–S (2.82 to 3.18 Å long, and changing most at 2.87).", "For the three strongest lines above 50 cm⁻¹ by the unsettled areas, the sites with at least 15% of the kinetic energy are: Sb (47%) and La2 (23%) in the A1 line at 76 cm⁻¹; Sb (42%) and La1 (33%) in the A1 line at 87 cm⁻¹; S2 (61%) and S3 (16%) in the A1 line at 181 cm⁻¹. An element's sites are numbered in the structure's order.", "With a least direct gap of only 1.65 eV in r²SCAN+rVV10, the Raman strengths are rough, and in our test a gap of 1.2 eV gave ZnO the wrong strongest line. They grow fast as a gap narrows, so any error in the gap shows in them, and a laser of 2.33 eV that is near the real gap, or above it, gives other strengths, by resonance.", "An imaginary frequency means that in r²SCAN+rVV10 the crystal would distort along that vibration. Moving the atoms along the vibration at 41i cm⁻¹ would lower the space group to P2_1.", "Polar modes are given at their transverse frequencies, with only the Raman area that is scattered within about 15 cm⁻¹ of those. Their longitudinal and oblique waves scatter at other frequencies, up to 340 cm⁻¹, and are left out of the lines, the total and the shares."]}, "run_times": {"this_property": ["r²SCAN+rVV10 finite-difference Γ-point phonons with their ground state (20 atoms, 32 k-points): 7.8 min on 16 vCPUs (Intel Xeon).", "r²SCAN DFPT permittivity and Born charges with their ground state (20 atoms, 32 k-points, further k-points of its own for the field's response): 2.0 min on 4 vCPUs (Intel Xeon Platinum 8488C).", "r²SCAN DFPT Raman tensors and χ⁽²⁾ with their ground state (20 atoms, 36 k-points, further k-points of its own for the field's response): 3.3 min on 16 vCPUs (Intel Xeon).", "Together these used 3.1 vCPU-hours."]}}